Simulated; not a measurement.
{"formula": "BaCdOS", "space_group": "P6_3mc", "property": "elastic stiffness", "method": {"name": "r²SCAN, from the stresses under strains of about 1% with the atoms relaxed, at 0 K", "program": "dft", "known_error": "In our tests of r²SCAN on semiconductors and insulators without moments, the bulk modulus was typically 6% from the measured one (167 crystals), and the shear modulus 4%, mostly too high (57)."}, "notes": ["The constants are the independent ones, in Voigt's notation, with x along a and y in the plane of a and b.", "The first three moduli are a polycrystal's, as Hill's means of Reuss's and Voigt's bounds, and they give the sound speeds and the Debye temperature. The hydrostatic bulk modulus is a single crystal's, in the limit of zero pressure. The minimum conductivity is Cahill's estimate of what vibrations alone would carry in the same solid fully disordered, at high temperature, and isn't the crystal's.", "An elastically stable crystal can still have unstable vibrations.", "The remaining notes are on the crystal's structure and ground state.", "The gap of an oxide of Zn, Cd, In or tetravalent Sn in r²SCAN is often half the real one."], "structure": {"cell": {"a": 4.215, "c": 12.425}, "sites": [["Ba", "2b", "1/3", "2/3", 0], ["Cd", "2a", 0, 0, 0.2328], ["O", "2a", 0, 0, 0.0618], ["S", "2b", "1/3", "2/3", 0.3058]], "relaxed_in": "r²SCAN", "starting_structure": "a calculated one, made by putting other elements into a structure from the Materials Project or the Crystallography Open Database and relaxing it with the learned potential PET-OMat"}, "values": {"bulk_modulus_GPa": 56.0, "shear_modulus_GPa": 22.1, "young_modulus_GPa": 58.6, "poisson_ratio": 0.33, "elastically_stable": true, "elastic_constants_GPa": {"C11": 93.3, "C12": 49.6, "C13": 40.9, "C33": 66.3, "C44": 24.7}, "density_g_per_cm3": 5.17, "hydrostatic_bulk_modulus_GPa": 54.7, "bulk_modulus_bounds_GPa": [54.7, 57.3], "shear_modulus_bounds_GPa": [21.9, 22.3], "universal_anisotropy_index": 0.15, "bulk_over_shear_modulus": 2.53, "young_moduli_along_x_y_z_GPa": [59.3, 59.3, 42.9], "linear_compressibilities_along_x_y_z_per_TPa": [4.14, 4.14, 9.97], "longitudinal_sound_speed_km_per_s": 4.06, "transverse_sound_speed_km_per_s": 2.07, "mean_sound_speed_km_per_s": 2.32, "debye_temperature_K": 239, "minimum_lattice_thermal_conductivity_W_per_m_K": 0.55}, "ground_state": {"method": "r²SCAN", "program": "dft", "energy_above_hull_meV_per_atom": 0, "magnetic_order": "none"}, "run_times": {"this_property": ["r²SCAN relaxation in a fixed cell for the elastic constants, 2 runs (8 atoms, 147 k-points, 4 steps): 33 to 34 s each on 4 vCPUs (Intel Xeon).", "r²SCAN relaxation in a fixed cell for the elastic constants, 2 runs (8 atoms, 147 k-points, 4 steps): 14 to 16 s each on 16 vCPUs (Intel Xeon).", "Together these used 12 vCPU-minutes."]}}